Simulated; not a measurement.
{"formula": "La2Pt6Zn", "space_group": "P-3m1", "property": "relaxed structure and formation energy", "method": {"name": "r²SCAN", "program": "our DFT code", "known_error": "On alloys and other crystals with few anions or none in our tests, it missed measured formation enthalpies by 0.05 eV per atom and volumes by 1.5% on average. Its competing phases and elements may have used any of our builds. Put on one zero, their energies agreed within 0.13 meV per atom in nine of ten, but about one magnetic run in fifty ended in another state."}, "notes": ["A learned potential took the relaxation's first steps, and DFT finished it. No distortion of lower symmetry was looked for, except any that an order of spins or orbitals brings, so the crystal may be unstable against one.", "The values with spin–orbit coupling rest on a further run, with no atom moved. All the others leave it out. In our tests on six compounds, our DFT code and VASP differed by 0.01 eV per atom on average in the coupling's effect on the formation energy.", "The hull is built from a list of measured and predicted phases of these elements, in the same method. Most of those were relaxed by a learned potential and then loosely by DFT, which in a few left the potential's cell as it was.", "In our tests the cohesive energies of 22 transition metals missed by 0.4 eV per atom on average, and a compound carries its elements' errors in proportion.", "The states at the Fermi level are averaged over about 0.1 eV.", "The formation energy is relative to double hcp La, fcc Pt and hcp Zn.", "Our list of phases has no other structure of this formula, so none was compared."], "structure": {"cell": {"a": 5.667, "c": 6.15}, "sites": [["La", "2d", "1/3", "2/3", 0.1593], ["Pt", "6i", 0.1714, 0.8286, 0.6863], ["Zn", "1a", 0, 0, 0]], "relaxed_in": "r²SCAN", "before_relaxation": {"source": "a calculated one from the Alexandria database", "space_group": "P-3m1", "cell": {"a": 5.715, "c": 6.159}, "sites": [["La", "2d", "1/3", "2/3", 0.1617], ["Pt", "6i", 0.1719, 0.8281, 0.6857], ["Zn", "1a", 0, 0, 0]]}}, "values": {"formation_energy_eV_per_atom": -0.97, "energy_above_hull_meV_per_atom": 39, "cohesive_energy_eV_per_atom": 5.79, "band_gap_eV": 0.0, "states_at_fermi_level_per_eV_per_atom": 0.31, "unenhanced_sommerfeld_coefficient_mJ_per_K2_per_mol_of_atoms": 0.73, "density_g_per_cm3": 14.7, "volume_Å3_per_atom": 19.0, "magnetic_order": "none", "formation_energy_with_spin_orbit_eV_per_atom": -0.923, "band_gap_with_spin_orbit_eV": 0.0, "states_at_fermi_level_with_spin_orbit_per_eV_per_atom": 0.34, "dimensions_of_bonding": 3, "is_polar": false, "nearest_neighbours_Å": {"Pt–Zn": 2.56, "La–Pt": 2.99}, "neighbours": {"La": "12 Pt (6 at 2.99, 3 at 3.31 and 3 at 3.61 Å), 3 Zn at 3.42 Å and 3 La at 3.81 Å", "Pt": "1 Zn at 2.56 Å, 6 Pt (2 at 2.75, 2 at 2.84 and 2 at 2.91 Å) and 4 La (2 at 2.99, 1 at 3.31 and 1 at 3.61 Å)", "Zn": "6 Pt at 2.56 Å and 6 La at 3.42 Å [icosahedron]"}, "lowest_mixture_of_other_formulas": [{"formula": "La7Pt16", "space_group": "I-42m", "share_of_atoms": 0.511, "formation_energy_eV_per_atom": -1.148, "structure_is_by_analogy": true}, {"formula": "LaPt4Zn", "space_group": "Cmmm", "share_of_atoms": 0.4, "formation_energy_eV_per_atom": -0.914, "structure_is_by_analogy": true}, {"formula": "PtZn", "space_group": "P4/mmm", "share_of_atoms": 0.089, "formation_energy_eV_per_atom": -0.632, "structure_is_from": "the Materials Project"}], "energy_above_that_mixture_meV_per_atom": 39}, "notes_on_the_results": {"notes": ["No lower state came from starting with parallel spins."]}, "run_times": {"relaxation_and_ground_state": ["The learned potential PET-MAD, first guess at the structure, which DFT may not use (9 atoms): 15 s on 4 vCPUs (AMD EPYC).", "Our DFT code, r²SCAN single point, 5 runs (9 atoms): from 9 s (243 k-points, light settings) to 19 s (600 k-points) on 4 vCPUs, summing to 68 s.", "Our DFT code, r²SCAN relaxation (9 atoms, 288 k-points, 6 steps): 13 s on 16 vCPUs (Intel Xeon).", "Our DFT code, r²SCAN single point with band energies (9 atoms, 336 k-points, bands at 189 k-points): 9 s on 16 vCPUs (AMD EPYC).", "Our DFT code, r²SCAN single point with density of states (9 atoms, 5×5×5 k-mesh, 10×10×10 k-mesh for the density of states): 17 s on 4 vCPUs (Intel Xeon).", "Our DFT code, r²SCAN+SOC single point with density of states (9 atoms, 5×5×5 k-mesh, 10×10×10 k-mesh for the density of states): 22 s on 16 vCPUs (AMD EPYC).", "Together these used 18 vCPU-minutes."]}}